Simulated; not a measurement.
{"formula": "MoSe2", "space_group": "P6_3/mmc", "property": "a dopant's or impurity's charge states, levels and formation energy", "of": {"defect": "Te on Se's site"}, "series": ["Guests on Se's site in MoSe2 (P6_3/mmc)", "Te on Se's site in different crystals"], "results": {"r²SCAN+rVV10": {"method": {"name": "r²SCAN+rVV10 supercell at one k-point, searched from several starting structures in PBEsol, corrected for its size, and set against HSE06's band edges, with the energies of the states that are stable or nearly so from a larger supercell of 114 atoms at four k-points", "program": "VASP 6.6.1 for the supercells and the alignment of the band edges, and our DFT code for the host's permittivities, gap in HSE06 and competing phases, with our own scripts for the search, the relaxations and the size correction", "known_error": "As it's run here, against 16 measured levels of s and p elements on a site (12 in Si or Ge), this method was 0.09 eV off on average, or 7% of the gap (34% at worst), where guessing mid-gap is 31% off. That passed our mark. It gave no value for 2 more. The tests of the method as it's run here weren't blind: the calculation, and our rules for which values count, were refined after results on those cases had been seen, though nothing was fitted to them. Formation energies were checked only for 8 interstitial 3d metals in Si, and were 0.43 eV (16%) from measured ones on average, and mostly too low.", "formation_energies": "They are VASP's, all lowered by 0.01 eV, which is our DFT code's difference from it on single points at a charge of 0, each with its own elements. That is because VASP's PAW files here are lighter."}, "values": {"host_band_gap_in_HSE06_eV": 1.39, "stable_charges": [0], "transition_levels": [], "formation_energy_with_fermi_level_at_valence_band_top_eV": {"0": 0.1}, "formation_energy_with_fermi_level_in_mid_gap_eV": 0.1, "growth_for_these_energies": {"favours_the_defect": "most", "chemical_potentials_from_elements_at_0_K_eV": {"Te": -0.35, "Se": -1.03}, "in_equilibrium_with": ["solid MoTe₂ from the Materials Project"]}}, "bader_charges": {"method": "Bader's partition of r²SCAN+rVV10's density in our DFT code, on VASP's structures and spins, in units of e. They are usually much smaller than formal charges.", "by_the_cell's_charge": {"0": {"guest": -0.18, "atom_that_it_replaces": -0.53, "nearest_neighbours": [{"element": "Mo", "count": 3, "mean_charge": 0.99, "in_the_perfect_crystal": 1.07}]}}}, "second_code": {"method": "Our DFT code repeated the stable states in r²SCAN+rVV10 as single points on VASP's structures and spins, with its own PAW files and its own energies of the elements. It then searched each for a lower electronic state, with the spin free and the atoms held. The structures, the band edges, any change in a larger supercell and any hydrogen-like estimate are taken from the first calculation, so those aren't checked.", "formation_energy_from_the_elements_in_mid_gap": {"VASP_eV": 0.79, "dft_eV": 0.78, "difference_as_percent": -0.9}, "search_by_charge": {"0": "It found no state more than 0.05 eV lower."}}}, "HSE06": {"method": {"name": "HSE06 supercell at one k-point, with the atoms relaxed from where r²SCAN+rVV10 left them after a search in PBEsol, and corrected for its size, with r²SCAN+rVV10's changes of energy in a larger supercell of 114 atoms at four k-points", "program": "Our DFT code, after the semilocal runs in VASP 6.6.1, with our own scripts for the search, the relaxations and the size correction", "known_error": "As it's run here, against 18 measured levels of s and p elements on a site (13 in Si or Ge), this method was 0.08 eV off on average, or 9% of the gap (36% at worst), and mostly too high, where guessing mid-gap is 32% off. That passed our mark. The tests of the method as it's run here weren't blind: the calculation, and our rules for which values count, were refined after results on those cases had been seen, though nothing was fitted to them."}, "values": {"host_band_gap_eV": 1.41, "stable_charges": [0], "transition_levels": []}}, "DD-RSH-CAM": {"method": {"name": "DD-RSH-CAM supercell at one k-point, with the atoms relaxed from where r²SCAN+rVV10 left them after a search in PBEsol, and corrected for its size, with r²SCAN+rVV10's changes of energy in a larger supercell of 114 atoms at four k-points", "program": "Our DFT code, after the semilocal runs in VASP 6.6.1, with our own scripts for the search, the relaxations and the size correction", "known_error": "As it's run here, against 16 measured levels of s and p elements on a site (13 in Si or Ge), this method was 0.10 eV off on average, or 10% of the gap (42% at worst), and mostly too high, where guessing mid-gap is 31% off. That passed our mark. It gave no value for 2 more. The tests of the method as it's run here weren't blind: the calculation, and our rules for which values count, were refined after results on those cases had been seen, though nothing was fitted to them."}, "values": {"host_band_gap_eV": 1.38, "stable_charges": [0], "transition_levels": []}}}, "agreement": "The functionals r²SCAN+rVV10, HSE06 and DD-RSH-CAM agree that this defect stays neutral, with no donor or acceptor level. These results aren't independent: the hybrids start from r²SCAN+rVV10's structures and spins, or from each other's, and try no other charge, and r²SCAN+rVV10 takes HSE06's band edges.", "formation_energy_from_the_elements_in_mid_gap": {"about": "The guest comes from its element at 0 K, and any atom that it replaces returns to its own, so no compound limits their chemical potentials. The Fermi level is in the middle of HSE06's gap, and each method has its own lowest charge there. The elements have r²SCAN's structures and magnetic orders in each method, but for weak moments and moves worth under 0.05 eV, and any change that r²SCAN found in a larger supercell is added in each. Unless it's noted otherwise, the r²SCAN and rev-vdW-DF2 values are VASP's, shifted by our DFT code's difference from it on single points in r²SCAN. The HSE06 value comes from the same code and supercells as its levels, with no dispersion forces. The rev-vdW-DF2 value comes from single points in VASP on r²SCAN's structures and spins, at each charge within 0.5 eV of the lowest in r²SCAN. HSE06's and rev-vdW-DF2's formation energies haven't been checked against measurements.", "r²SCAN+rVV10": {"program": "VASP, shifted towards our DFT code", "charge": 0, "energy_eV": 0.78}, "HSE06": {"program": "our DFT code", "charge": 0, "energy_eV": 0.73, "by_charge_with_fermi_level_at_valence_band_top_eV": {"0": 0.73}}, "rev-vdW-DF2": {"program": "VASP, shifted towards our DFT code", "charge": 0, "energy_eV": 0.72}, "agreement": {"on_the_sign": "they agree", "spread_eV": 0.06, "spread_as_percent_of_the_mean_size": 8}}, "explaining_quantities": {"about": "These are for the first supercell, and the charges that came out stable, except those whose energy is only an estimate. Each functional relaxes from the last one's structure, and stops once it's predicted to gain under 8 meV more (16 in r²SCAN, after its first step), so distances may be a few hundredths of an Å off its own minimum, or still the last one's. One k-point can split bonds that should be equal, by as much as 6% for a soft centre in a narrow gap, and so a splitting of that size doesn't show a real distortion. A guest's move off its site may be false too. Orbitals are Kohn–Sham ones at the supercell's one k-point, which misses the band edges, and count from that functional's own valence-band top with no correction for the cell's charge, so they aren't transition levels. The nearest atoms needn't all be bonded.", "host_band_edges_on_r²SCAN+rVV10's_structure_with_the_mean_potentials_aligned": {"r²SCAN+rVV10": {"valence_band_top_eV": 0.0, "conduction_band_bottom_eV": 0.98}, "HSE06": {"valence_band_top_eV": -0.24, "conduction_band_bottom_eV": 1.15}}, "host_static_permittivity_in_r²SCAN_principal_values": [6.8, 16.4, 16.4], "r²SCAN+rVV10": {"moments_and_shares": "within VASP's atomic spheres", "nearest_atoms_of_the_replaced_atom_Å": {"Mo": [2.52, 2.53, 2.53]}, "by_charge": {"0": {"no_atom_moved_in_this_functional": true, "nearest_atoms_Å": {"Mo": [2.69, 2.7, 2.7], "Se": [3.33, 3.33, 3.33, 3.33, 3.34, 3.34]}, "guest_off_its_site_Å": 0.21, "largest_move_of_a_host_atom_Å": 0.03, "the_cell's_moment_μB": 0, "highest_filled_orbital": {"eV": -0.23, "percent_on_the_guest": 1}, "lowest_empty_orbital": {"eV": 1.24, "percent_on_the_guest": 1}}}}, "HSE06": {"moments_and_shares": "Hirshfeld's and Voronoi's, in our DFT code", "nearest_atoms_of_the_replaced_atom_Å": {"Mo": [2.51, 2.51, 2.52]}, "by_charge": {"0": {"no_atom_moved_in_this_functional": true, "nearest_atoms_Å": {"Mo": [2.68, 2.69, 2.69], "Se": [3.33, 3.33, 3.33, 3.33, 3.34, 3.34]}, "guest_off_its_site_Å": 0.21, "largest_move_of_a_host_atom_Å": 0.03, "the_cell's_moment_μB": 0, "highest_filled_orbital": {"eV": -0.25, "percent_on_the_guest": 1}, "lowest_empty_orbital": {"eV": 1.69, "percent_on_the_guest": 2}}}}, "DD-RSH-CAM": {"moments_and_shares": "Hirshfeld's and Voronoi's, in our DFT code", "nearest_atoms_of_the_replaced_atom_Å": {"Mo": [2.51, 2.52, 2.52]}, "by_charge": {"0": {"no_atom_moved_in_this_functional": true, "nearest_atoms_Å": {"Mo": [2.68, 2.69, 2.69], "Se": [3.33, 3.33, 3.33, 3.33, 3.34, 3.34]}, "guest_off_its_site_Å": 0.21, "largest_move_of_a_host_atom_Å": 0.03, "the_cell's_moment_μB": 0, "highest_filled_orbital": {"eV": -0.24, "percent_on_the_guest": 1}, "lowest_empty_orbital": {"eV": 1.66, "percent_on_the_guest": 2}}}}}, "structure": {"host": {"relaxed_in": "r²SCAN+rVV10", "relaxed_by": "our DFT code", "cell": {"a": 3.305, "c": 13.093}, "sites": [["Mo", "2c", "1/3", "2/3", 0.25], ["Se", "4f", "1/3", "2/3", 0.6234]], "starting_structure": "a calculated one from the Materials Project"}, "defect_in_r²SCAN+rVV10": {"supercell_vectors_Å": [[9.916, 0.0, 0.0], [4.958, 8.588, 0.0], [0.0, 0.0, 13.093]], "the_16_nearest_atoms_from_the_guest_by_charge_Å": {"0": [["Mo", -1.67, -0.96, 1.88], ["Mo", 1.68, -0.97, 1.88], ["Mo", 0.0, 1.94, 1.88], ["Se", 3.32, 0.0, 0.23], ["Se", 1.66, 2.88, 0.23], ["Se", -3.33, 0.0, 0.23], ["Se", -1.67, -2.88, 0.23], ["Se", -1.67, 2.88, 0.23], ["Se", 1.66, -2.88, 0.23], ["Se", 0.0, 0.0, 3.5], ["Se", 1.66, -0.96, -3.03], ["Se", -1.66, -0.96, -3.03], ["Se", 0.0, 1.92, -3.03], ["Mo", 0.0, -3.82, 1.88], ["Mo", -3.31, 1.91, 1.88], ["Mo", 3.31, 1.91, 1.88]]}}}, "notes": {"on all the methods": ["Charges from +2 to −2 were calculated, in a supercell of 54 atoms whose images lie 9.9 Å apart. There, at one mean-value k-point, away from Γ, VASP relaxed 19 defect structures with PBEsol, and then, with r²SCAN+rVV10, the best at each charge that the defect held. A relaxation stops, often at its first step in the second functional, once it is predicted to gain under 4 meV more in the first or 8 meV in the second (16 after its first step), and that gain is counted. One that runs out of steps may have up to 50 meV left. The size correction (after Kumagai and Oba) uses a static permittivity of 6.8 to 16.4 by axis. That correction takes the crystal as uniform, and served for the search's comparisons of sites, structures and spins in PBEsol and r²SCAN+rVV10, and for relaxation energies. For the formation energies and levels it was then replaced, in each functional and supercell, by a like correction for a Gaussian charge in a stack of dielectric slabs, one for each layer, with 0.6 Å of vacuum between them and the same overall permittivities. That includes a dipole across the nearest gap between layers, whose size was matched to the far atoms' potentials. None of the tests against measurements used the slabs. Of the structures in PBEsol, 4 began from random distortions, at a charge of 0. Where PBEsol left other forms near the best there, the lowest few were relaxed in r²SCAN+rVV10 too. That stage found no clearly lower state that is counted.", "Each layer's mean position in its plane was held, since in a supercell one defect can make whole layers slide, as it couldn't in a large crystal.", "An electron that might trap itself beside it wasn't sought.", "Only the nearest neighbours are listed, so longer bonds may be left out.", "Every value leaves out spin–orbit coupling, which in r²SCAN+rVV10 hardly changes the host's gap.", "The host was relaxed with its symmetry kept. On a coarser k-mesh that both codes took, VASP's gap with the supercell's PAW files differs from our DFT code's in HSE06 by −0.001 eV (−0.1%), and in DD-RSH-CAM by +0.014 eV (+1.0%).", "DD-RSH-CAM's share of exact exchange comes from the electronic permittivity in r²SCAN, and wasn't made self-consistent. Fitted to the screening in the random-phase approximation on r²SCAN's bands, its inverse range is 1.35 Å⁻¹.", "The search can still miss a lower structure. In 91 settled defects of a random sample, twelve further random starting structures at each charge that they held lowered the least energy at some Fermi level by over 0.1 eV in 11, in r²SCAN's first supercell. The median of those falls was 0.4 eV (17% of the gap), and the largest 1.9 eV. Counting unstable charges too, 27 of 424 states fell by over 0.1 eV. This record's values include no such further random structures.", "To scale any error here, 0.1 eV is 7.2% of this crystal's gap in HSE06. The tests and other runs of ours that the methods' notes cite mostly used earlier builds of the programs."], "on r²SCAN+rVV10": ["Aligned by the mean electrostatic potential, HSE06's valence-band top lies 0.24 eV below r²SCAN+rVV10's, and its conduction-band bottom 0.18 eV above r²SCAN+rVV10's, whose gap is 0.98 eV with the supercell's settings. Unless it is said below, a deep level stays put while those edges move, so its depth changes by that edge's shift.", "With r²SCAN+rVV10, VASP also relaxed the states that are stable or nearly so in a larger supercell, of 114 atoms whose images lie 14.4 Å apart, and corrected them likewise. That changed their energies by 0.00 eV at 0. In that cell they and the perfect crystal were last relaxed with four k-points in place of one, which by itself changed their energies by up to 0.01 eV. The results include those changes, while the structures are the first cell's. Any other charge takes the change of the nearest one that was repeated. Counting from the valence-band top, the first cell alone gave no level in the gap.", "The defect is neutral at every Fermi level, with no level in the gap.", "At a charge of 0, it has 3 Mo at 2.70 Å, where Se had 3 Mo at 2.53 Å.", "The chemical potentials rest on energies at 0 K in r²SCAN+rVV10, by our DFT code, of the elements, the host and any competing phases, each relaxed within its symmetry and searched for lower magnetic states in small cells. Those phases were picked from lists of known and predicted crystals by earlier calculations and learned potentials' estimates, so one may have been missed. Unmeasured cells that seem to be only the host with a little of the guest weren't counted.", "The formation energy depends only on the difference between the two chemical potentials, and other pairs may give the same."], "on HSE06": ["Our DFT code then relaxed the perfect cell and one of the defect's structures in HSE06, on the same lattice but without dispersion forces. The perfect cell's atoms moved by up to 0.02 Å, which gained 0.16 eV, and the defect's structures were given the same moves beforehand. The valence-band top and the gap of 1.41 eV are HSE06's by our DFT code for the crystal's own cell, whose atoms were relaxed likewise, but on a k-mesh and with its symmetry kept. That widened the gap by 0.02 eV.", "At each structure's end our DFT code searched for a lower electronic state, with the net spin free. The atoms were held in that search, so it can miss a state that is lower only once they have moved. For the states that count it found none more than 0.03 eV lower.", "With r²SCAN+rVV10, VASP also relaxed the states that are stable or nearly so in a larger supercell, of 114 atoms whose images lie 14.4 Å apart, and corrected them likewise. That changed their energies by 0.00 eV at 0. In that cell they and the perfect crystal were last relaxed with four k-points in place of one, which by itself changed their energies by up to 0.01 eV. HSE06 wasn't run in that cell, and its energies at those charges are given the same changes. Any other charge takes the change of the nearest one that was repeated.", "The defect is neutral at every Fermi level, with no level found in the gap. No positive state was found to be stable in the gap. No negative state was found to be stable in the gap.", "Counting from the valence-band top, the study from r²SCAN+rVV10's energies, in HSE06's gap of 1.39 eV on r²SCAN's structure, has no level in the gap.", "At a charge of 0, it has 3 Mo at 2.68 Å, where Se had 3 Mo at 2.51 Å.", "The defect's own relaxation in HSE06 gained 0.00 eV at 0."], "on DD-RSH-CAM": ["Our DFT code then relaxed the perfect cell and one of the defect's structures in DD-RSH-CAM, on the same lattice but without dispersion forces. The perfect cell's atoms moved by up to 0.02 Å, which gained 0.14 eV, and the defect's structures were given the same moves beforehand. The valence-band top and the gap of 1.38 eV are DD-RSH-CAM's by our DFT code for the crystal's own cell, whose atoms were relaxed likewise, but on a k-mesh and with its symmetry kept. That widened the gap by 0.02 eV. DD-RSH-CAM's share of exact exchange falls from 100% at short range to 8% at long range, which is the inverse of the crystal's electronic permittivity, and is half way between at 0.4 Å. Where a band edge is made of d levels whose shell isn't full, DD-RSH-CAM's gap can be far too wide: by 1 to 3 eV in the monoxides from MnO to NiO (Liu et al., 2020, J. Phys.: Condens. Matter 32, 015502). In our tests it is 0.7 eV too wide in TiO₂, whose shell is empty, and in LiCoO₂, whose cobalt has no moment, it is 6.5 eV where HSE06 gives 4.2.", "At each structure's end our DFT code searched for a lower electronic state, with the net spin free. The atoms were held in that search, so it can miss a state that is lower only once they have moved. For the states that count it found none more than 0.03 eV lower.", "With r²SCAN+rVV10, VASP also relaxed the states that are stable or nearly so in a larger supercell, of 114 atoms whose images lie 14.4 Å apart, and corrected them likewise. That changed their energies by 0.00 eV at 0. In that cell they and the perfect crystal were last relaxed with four k-points in place of one, which by itself changed their energies by up to 0.01 eV. DD-RSH-CAM wasn't run in that cell, and its energies at those charges are given the same changes. Any other charge takes the change of the nearest one that was repeated.", "The defect is neutral at every Fermi level, with no level found in the gap. No positive state was found to be stable in the gap. No negative state was found to be stable in the gap.", "Counting from the valence-band top, the study from r²SCAN+rVV10's energies, in HSE06's gap of 1.4 eV, has no level in the gap.", "At a charge of 0, it has 3 Mo at 2.69 Å, where Se had 3 Mo at 2.51 Å.", "The defect's own relaxation in DD-RSH-CAM gained 0.00 eV at 0."]}, "run_times": ["HSE06 single point, with a search for lower states, in our DFT code (54 atoms): 351 s on 8 vCPUs (AMD EPYC).", "HSE06 relaxation, with a search for lower states, in our DFT code, 2 runs (54 atoms): 194 to 1,204 s each on 8 vCPUs (AMD EPYC, Intel Xeon).", "HSE06 band edges of the host in our DFT code (6 atoms): 7 s on 16 vCPUs (AMD EPYC).", "HSE06 relaxation of the host's own cell in our DFT code (6 atoms): 10 s on 8 vCPUs (AMD EPYC).", "HSE06 band edges of the host in our DFT code (6 atoms): 25 s on 8 vCPUs (Intel Xeon).", "DD-RSH-CAM single point, with a search for lower states, in our DFT code (54 atoms): 367 s on 8 vCPUs (AMD EPYC).", "DD-RSH-CAM relaxation, with a search for lower states, in our DFT code, 2 runs (54 atoms): 278 to 1,720 s each on 8 vCPUs (AMD EPYC, Intel Xeon).", "DD-RSH-CAM band edges of the host in our DFT code (6 atoms): 7 s on 16 vCPUs (AMD EPYC).", "DD-RSH-CAM relaxation of the host's own cell in our DFT code (6 atoms): 13 s on 8 vCPUs (AMD EPYC).", "DD-RSH-CAM band edges of the host in our DFT code (6 atoms): 30 s on 8 vCPUs (Intel Xeon).", "HSE06 single point of a reference in our DFT code, 2 runs (3 atoms): 17 to 22 s each on 8 vCPUs (AMD EPYC).", "r²SCAN+rVV10 single point, with a search for lower states, in our DFT code, 2 runs (54 atoms): 117 to 124 s each on 8 vCPUs (AMD EPYC).", "r²SCAN+rVV10 single point of a reference in our DFT code, 2 runs (3 atoms): 3 to 18 s each on 8 vCPUs (AMD EPYC, Intel Xeon)."]}